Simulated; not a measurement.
{"formula": "Li4Mn3HfS8", "space_group": "R-3m", "property": "orbital make-up of the electronic states", "method": {"name": "r²SCAN, with Löwdin's projections of the states", "program": "our DFT code", "known_error": "In our tests on 61 crystals, our DFT code and VASP agreed within 0.05 eV on a centre and 1 point on a share nine times in ten, but another choice of orbitals often changes a share by 10 to 60% of itself, and typically moves a centre by 0.1 eV, or by 0.3 for an early metal's d and 0.7 for a metal's p."}, "notes": ["Our DFT code projects the states on free atoms' orbitals, made orthogonal by Löwdin's method, and our own script averages over energy, so counts and shares are approximate.", "A shell's centre is the mean energy of the middle 80% of its filled states, over all its element's atoms, and its marks are the means around their 10% and 90% points. Its count includes its share of the bonds, so a formally empty shell has one too.", "Energies are from the Fermi level, and states are counted down to −12 eV, or −17 for Hf 5d and S 3p. A shell may have gaps between its marks, so its centre is a mean and needn't be a level. Weight in a distant band can pull a mark far out, and the centre too.", "Densities of states are of both spins, and are converged to about 5%, except beside narrow peaks and in dips. Those at the Fermi level are averaged over about 0.1 eV, so beside a steep edge they take in its tail.", "The rest of the states lies in shells that aren't named, such as most elements' outer s, or in no orbital, as between the atoms. Most metals' empty p shells aren't projected on, so their neighbours' counts and shares take in part of that weight.", "These states are calculated without spin–orbit coupling, which would split Hf 5d.", "The remaining notes are on the crystal's structure and ground state.", "Without a U, r²SCAN can turn an insulating sulfide or selenide with moments into a metal, as r²SCAN did GaV₄S₈ in our tests, though most such metals had no gap in HSE06 either.", "r²SCAN can give a metal moments that are too large, or that the real one lacks, and can choose the wrong order."], "caution": "The crystal's structure or ground state is in some doubt; see the notes after the results.", "values": {"filled_shells": {"Mn 3d": {"electrons_per_atom": 5.2, "centre_eV": -3.39, "lower_mark_eV": -4.8, "upper_mark_eV": -1.4}, "Hf 5d": {"electrons_per_atom": 2.6, "centre_eV": null, "lower_mark_eV": null, "upper_mark_eV": -2.3}, "S 3p": {"electrons_per_atom": 5.0, "centre_eV": -3.3, "lower_mark_eV": -5.2, "upper_mark_eV": -1.4}}, "states_at_the_fermi_level_per_eV_per_atom": 0.32, "mean_states_per_eV_per_atom_in_ranges_from_the_fermi_level": {"−1.5 to 0 eV": 0.25, "−0.3 to 0 eV": 0.2, "0 to 0.3 eV": 0.34, "0 to 1.5 eV": 0.14}, "shares_at_the_fermi_level_percent": {"S 3p": 59, "Mn 3d": 33, "Hf 5d": 3, "the rest": 5}, "states_at_the_fermi_level_per_eV_per_atom_of_its_element": {"Mn 3d": 0.56, "Hf 5d": 0.15, "S 3p": 0.38}}, "structure": {"cell": {"a": 7.205, "c": 18.143}, "sites": [["Li", "3a", 0, 0, 0], ["Li", "9e", 0.5, 0, 0], ["Mn", "9d", 0.5, 0, 0.5], ["Hf", "3b", 0, 0, 0.5], ["S", "6c", 0, 0, 0.2391], ["S", "18h", 0.1668, 0.8332, 0.0867]], "relaxed_in": "r²SCAN", "starting_structure": "a calculated one from the Alexandria database"}, "ground_state": {"method": "r²SCAN", "program": "our DFT code", "energy_above_hull_meV_per_atom": 28, "magnetic_order": "ferrimagnetic", "kind_of_order_is_decided_in_this_method": false}, "notes_on_the_results": {"notes": ["Part of Hf 5d lies far down, among the s bands, which pull its lower mark down to −12.8 eV, and can pull its centre too, which comes out at −4.89 eV, so neither is given as a value.", "Within 1.5 eV of the Fermi level the density of states, per eV and atom and averaged over about 0.1 eV, is highest (0.41) at the lower end of that range. Unaveraged, it is under 0.002, as in a gap or a very light band, from about +0.52 to +0.97 eV.", "The remaining notes are on the crystal's structure and ground state.", "The magnetic order is undecided, since most of the net moment is that of Mn spins, alone or in chains or layers, on which the other spins' couplings largely cancel, and no order was obtained that differs only in that these alternate.", "In its magnetic order, a distortion strains the crystal by up to 1.6% and shifts atoms by up to 0.10 Å, which is averaged out in the structure that is given.", "The ground state's Fermi level lies about 0.5 eV below a gap of about 0.5 eV, with 2 holes between them for every 16 atoms."]}, "run_times": {"this_property": ["Our DFT code, r²SCAN single point with density of states (16 atoms, 7×7×7 k-mesh, 13×13×13 k-mesh for the density of states, spin-polarised): 5.2 min on 16 vCPUs (Intel Xeon)."]}}